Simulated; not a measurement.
{"formula": "LaScO2S", "space_group": "P4mm", "property": "Seebeck coefficient against doping and temperature", "of": {"carriers": "holes"}, "method": {"name": "Boltzmann equation at a constant relaxation time, on r²SCAN's bands with spin–orbit coupling", "program": "The DFT code and BoltzTraP2 26.3.1", "known_error": "In our only tests with gaps over 1 eV in r²SCAN, on three oxides and TiCoSb, whose gaps reach 2.2 eV, it fell short of all 14 measured coefficients, typically by a third."}, "notes": ["BoltzTraP2 interpolated the bands from 134 k-points that symmetry leaves distinct, and misses further points near the edges by about 1 meV.", "Each mass is that of one parabolic band with as many holes and the same conductivity or Seebeck coefficient.", "The values without an axis are for grains of all orientations side by side.", "While one sign of carrier conducts, the coefficient depends on how the relaxation time changes with energy, and not on its length. The second set of values has scattering in proportion to the density of states, which in doped crystals missed measurements by more, nearly always falling short, and sometimes had the wrong sign.", "Doping only moves the Fermi level in the static crystal's bands, which is crude at 10²¹ per cm³. Phonon drag and polarons are left out, and whether the crystal can be so doped or so heated isn't calculated.", "The remaining notes are on the crystal's structure and ground state.", "The gap in r²SCAN is typically 20 to 30% too narrow, by our tests."], "caution": "Some of these results are doubtful; see the notes after them.", "structure": {"cell": {"a": 3.963, "c": 5.85}, "sites": [["La", "1a", 0, 0, 0], ["Sc", "1b", 0.5, 0.5, 0.35], ["O", "2c", 0.5, 0, 0.2405], ["S", "1b", 0.5, 0.5, 0.7776]], "relaxed_in": "r²SCAN", "starting_structure": "a calculated one from the Alexandria database"}, "values": {"net_doping_per_cm3": [1e+18, 1e+19, 1e+20, 1e+21], "seebeck_coefficient_microvolt_per_K": {"300 K": [521, 326, 157, 70], "600 K": [653, 456, 269, 123], "900 K": [726, 528, 334, 161]}, "seebeck_coefficient_with_scattering_by_density_of_states_microvolt_per_K": {"300 K": [448, 254, 86, 29], "600 K": [555, 358, 173, 58], "900 K": [627, 430, 238, 89]}, "seebeck_coefficient_by_axis_microvolt_per_K": {"a": {"300 K": [521, 326, 157, 73], "600 K": [656, 459, 272, 127], "900 K": [730, 532, 338, 165]}, "c": {"300 K": [524, 328, 154, 42], "600 K": [628, 430, 239, 79], "900 K": [683, 485, 290, 112]}}, "conductivity_over_relaxation_time_1e18_per_ohm_m_s": {"300 K": [0.024, 0.24, 2.2, 18], "600 K": [0.02, 0.2, 1.9, 17], "900 K": [0.018, 0.18, 1.7, 15]}, "conductivity_over_relaxation_time_by_axis_1e18_per_ohm_m_s": {"a": {"300 K": [0.032, 0.32, 2.9, 24], "600 K": [0.027, 0.27, 2.6, 23], "900 K": [0.024, 0.24, 2.3, 21]}, "c": {"300 K": [0.0088, 0.087, 0.81, 5.0], "600 K": [0.0067, 0.067, 0.63, 4.2], "900 K": [0.005, 0.05, 0.48, 3.5]}}, "fermi_level_below_the_valence_band_top_eV": {"300 K": [-0.09, -0.03, 0.05, 0.2], "600 K": [-0.25, -0.13, 0.0, 0.18], "900 K": [-0.44, -0.26, -0.08, 0.15]}, "conductivity_mass_in_electron_masses": {"300 K": [1.2, 1.2, 1.3, 1.6], "600 K": [1.4, 1.4, 1.5, 1.7], "900 K": [1.6, 1.6, 1.6, 1.8]}, "seebeck_mass_in_electron_masses": {"300 K": [1.2, 1.3, 1.4, 2.4], "600 K": [1.7, 1.7, 1.8, 2.3], "900 K": [2.0, 2.0, 2.1, 2.3]}, "highest_power_factor_over_relaxation_time_1e10_W_per_m_K2_s": {"300 K": 8.7, "600 K": 25, "900 K": 40}, "doping_at_that_power_factor_per_cm3": {"300 K": 8e+20, "600 K": 1e+21, "900 K": 1e+21}, "seebeck_coefficient_at_that_power_factor_microvolt_per_K": {"300 K": 77, "600 K": 123, "900 K": 161}, "with_a_coefficient_of_at_least_100_microvolt_per_K": {"highest_power_factor_over_relaxation_time_1e10_W_per_m_K2_s": {"300 K": 7.6}, "doping_at_that_power_factor_per_cm3": {"300 K": 4e+20}, "seebeck_coefficient_at_that_power_factor_microvolt_per_K": {"300 K": 100}}, "gap_of_these_bands_eV": 3.46}, "ground_state": {"method": "r²SCAN", "program": "dft", "energy_above_hull_meV_per_atom": 29, "magnetic_order": "none"}, "notes_on_the_results": {"notes": ["The bands have a gap of 3.46 eV, against a gap of 3.52 eV without spin–orbit coupling. r²SCAN puts empty f bands too low and filled ones too high, so these results would be unreliable if the narrow f bands of La lay near a band edge, which this calculation doesn't tell.", "Within 0.3 eV of their top, the valence bands have maxima at Z (one valley) and at Z (one valley, 0.12 eV lower). Valleys with a barrier of under 15 meV between them count as one.", "The highest power factor is sought among the dopings of 10¹⁷ to 10²¹ per cm³ that give the coefficient the carriers' own sign, and leave the Fermi level within 0.5 eV of the gap. At 600 and 900 K it is still rising at one of those limits. At 300 K its coefficient is under 100 μV/K in size, so the carriers' own conduction of heat would leave a poor thermoelectric."]}, "run_times": {"this_property": ["r²SCAN+SOC single point with band energies, 2 runs (5 atoms, 96 k-points): 8 s (bands at 17 k-points) and 15 s (bands at 50 k-points) on 4 vCPUs (Intel Xeon).", "r²SCAN+SOC single point with band energies (5 atoms, 96 k-points, bands at 103 k-points): 8 s on 16 vCPUs (Intel Xeon).", "BoltzTraP2, band interpolation and Boltzmann transport (5 atoms, 16 bands, 134 irreducible k-points): 9 s on 4 vCPUs (Intel Xeon).", "BoltzTraP2, band interpolation and search for valleys (5 atoms, 16 bands, 134 irreducible k-points): 3 s on 4 vCPUs (Intel Xeon).", "Together these used 4.5 vCPU-minutes."]}}